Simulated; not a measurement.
{"formula": "K2CuVS4", "space_group": "Fddd", "property": "refractive index and optical absorption", "method": {"name": "r²SCAN+rVV10 by independent particles, moved to HSE06's gap, without excitons, local fields, phonons or spin–orbit coupling", "program": "dft", "known_error": "In our tests on 54 crystals with direct gaps over 1.2 eV, it missed the refractive index measured below the gap by 3% on average, while Abbe numbers were about a quarter too high, and absorption near the edge was often only half the measured."}, "notes": ["The onsets share the error of HSE06's gap. In our tests on nine compounds of Cu with an early transition metal, HSE06 was usually too wide, by 0.3 eV on average, and in two such oxides of Ag it was within 0.25.", "Coordinates of k are in the reciprocal axes of the conventional cell.", "The remaining notes are on the crystal's structure and ground state.", "r²SCAN+rVV10 puts Cu's and Ag's filled d levels too high, so such a compound's gap is typically 0.6 to 1.1 eV too narrow, and can close."], "structure": {"origin_choice": 2, "cell": {"a": 5.378, "b": 12.738, "c": 22.366}, "sites": [["K", "16g", 0.125, 0.125, 0.4454], ["Cu", "8a", 0.125, 0.125, 0.125], ["V", "8b", 0.125, 0.125, 0.625], ["S", "32h", 0.1068, 0.2762, 0.9306]], "relaxed_in": "r²SCAN+rVV10", "starting_structure": "a calculated one from the Materials Project"}, "values": {"refractive_index_at_long_wavelengths": 2.32, "electronic_permittivity": 5.38, "refractive_index_at_589_nm": 2.58, "refractive_index_at_589_nm_by_polarisation": {"along a": 2.81, "along b": 2.52, "along c": 2.41}, "birefringence_at_long_wavelengths": 0.28, "birefringence_at_589_nm": 0.401, "abbe_number": null, "onset_of_direct_absorption_at_1_per_μm_eV": 2.54, "onset_above_band_gap_eV": 0.25, "onset_of_direct_absorption_at_10_per_μm_eV": 2.73, "direct_absorption_at_589_nm_per_μm": 0, "efficiency_of_an_ideal_solar_cell_0.5_μm_thick_by_direct_absorption_percent": 10.4}, "ground_state": {"method": "r²SCAN+rVV10", "program": "dft", "energy_above_hull_meV_per_atom": 0, "magnetic_order": "none"}, "notes_on_the_results": {"notes": ["Every transition is moved up by 0.84 eV, which makes the least direct gap 2.51 eV, as in HSE06. The band gap in HSE06 is 2.29 eV, and without phonons nothing is absorbed between the two.", "The transition across r²SCAN+rVV10's least direct gap, at a point near k = (0.47, 0, 0), is weak: its Kane energy 2|p|²/m is 0.11 eV, as a mean over polarisations (0.00 along a, 0.32 along b and 0.00 along c). No transition at that point up to 3.0 eV higher has a mean Kane energy of 1 eV.", "Some polarisation reaches 1 per μm at 2.51 eV, and at 2.65 eV all of them do, a spread of 0.14 eV. By axis, it is first reached at 2.65 eV along a, 2.51 eV along b and 2.58 eV along c.", "Up to 10 eV, the mean ε₂, smoothed, has peaks of 6.7 at 3.9 eV, 5.1 at 4.8 eV, 5.5 at 5.9 eV and 4.6 at 9.4 eV.", "The mean index rises by 0.4439 from 656 to 486 nm, for an Abbe number of 3.6, which doesn't count, since the crystal absorbs at or near those wavelengths.", "Sunlight (AM1.5G) offers 9.1 mA/cm² above the band gap of 2.29 eV, of which a film 500 nm thick on a mirror, with no reflection at its front, absorbs 5.7 by direct transitions. With only the radiative loss of a perfect absorber with that gap, a film's efficiency would be 10.4%."]}, "run_times": {"this_property": ["HSE06 single point with band energies (16 atoms, 75 k-points, bands at 6 k-points): 62 s on 32 vCPUs (AMD EPYC).", "r²SCAN+rVV10 single point with independent-particle optics, 2 runs (16 atoms, 48 k-points): 43 s (1 k-point for the optics, 38 empty bands) and 8.7 min (81 empty bands) on 4 vCPUs (AMD EPYC).", "Together these used 71 vCPU-minutes."]}}